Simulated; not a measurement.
{"formula": "CuZnP", "space_group": "R3m", "property": "electric field gradients and quadrupole couplings", "method": {"name": "r²SCAN", "program": "dft", "known_error": "In our tests on 74 crystals, 83 quadrupole couplings of various elements lay typically 10% from the measured ones, and within 25% four times in five, though small ones can be far off."}, "notes": ["The gradients are for atoms at rest. Vzz is the tensor's principal value of largest size. A coupling is the size of eQVzz/h, for the isotope's tabulated quadrupole moment Q (Stone, IAEA, INDC(NDS)-0833, 2021)."], "caution": "Some of these results are doubtful; see the notes after them.", "structure": {"cell": {"a": 3.984, "c": 10.513}, "sites": [["Cu", "3a", 0, 0, 0], ["Zn", "3a", 0, 0, 0.4337], ["P", "3a", 0, 0, 0.6569]], "relaxed_in": "r²SCAN", "starting_structure": "a calculated one from the Alexandria database"}, "values": {"sites": {"Cu": {"Vzz_1e21_V_per_m2": 8.36, "asymmetry": 0.0, "Vzz_axis": "along c", "isotope": "63Cu", "quadrupole_coupling_size_MHz": 44.5, "highest_NQR_line_MHz": 22.2}, "Zn": {"Vzz_1e21_V_per_m2": -3.46, "asymmetry": 0.01, "isotope": "67Zn", "quadrupole_coupling_size_MHz": 10.2, "highest_NQR_line_MHz": 3.06}, "P": {"Vzz_1e21_V_per_m2": 0.24, "asymmetry": 0.03}}}, "ground_state": {"method": "r²SCAN", "program": "dft", "energy_above_hull_meV_per_atom": 44, "magnetic_order": "none"}, "notes_on_the_results": {"notes": ["By Löwdin's projections, Cu's d orbitals hold 9.78 electrons, and dxy + dx²−y² − (dxz + dyz)/2 − dz² is −0.08, with z along the axis of Vzz. These counts move charge from anions to cations, so they compare only between sites with like neighbours, and to about 0.03 electron. A positive imbalance makes Vzz more positive, but uneven p orbitals, which aren't counted, often outweigh it.", "At Zn and P, a coarser mesh of k-points may change the gradient by up to a quarter, or by 0.04 × 10²¹ V/m² where it is small.", "The remaining notes are on the crystal's structure and ground state.", "The crystal's relaxation began in space group Cm with 3 atoms in the primitive cell, and ended within 0.03 Å of the higher symmetry of space group R3m."]}, "run_times": {"this_property": ["r²SCAN single point with electric field gradients, 2 runs (3 atoms): 27 s (8,379 k-points) and 75 s (21,168 k-points) on 16 vCPUs (AMD EPYC).", "r²SCAN single point (3 atoms, 4,624 k-points): 21 s on 16 vCPUs (AMD EPYC).", "Together these used 33 vCPU-minutes."]}}